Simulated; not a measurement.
{"formula": "La7AsS5", "space_group": "Cmcm", "property": "relaxed structure and formation energy", "method": {"name": "r²SCAN+rVV10", "program": "dft"}, "notes": ["A learned potential took the relaxation's first steps, and DFT finished it. No distortion of lower symmetry was looked for, except any that an order of spins or orbitals brings, so the crystal may be unstable against one.", "The hull is built from a list of measured and predicted phases of these elements, in the same method. Most of those were relaxed by a learned potential and then loosely by DFT, which in a few left the potential's cell as it was.", "The states at the Fermi level are averaged over about 0.1 eV.", "A label such as La1 counts that element's sites, in the structure's order.", "The formation energy is relative to double hcp La, grey As and orthorhombic S₈.", "Our list of phases has no other structure of this formula, so none was compared."], "structure": {"cell": {"a": 4.153, "b": 13.723, "c": 24.184}, "sites": [["La", "4c", 0, 0.4694, 0.25], ["La", "8f", 0, 0.0928, 0.6138], ["La", "8f", 0, 0.1886, 0.1824], ["La", "8f", 0, 0.3626, 0.5363], ["As", "4c", 0, 0.8119, 0.25], ["S", "4a", 0, 0, 0], ["S", "8f", 0, 0.2726, 0.0731], ["S", "8f", 0, 0.4503, 0.6427]], "relaxed_in": "r²SCAN+rVV10", "before_relaxation": {"source": "a calculated one from the Alexandria database", "space_group": "Cmcm", "cell": {"a": 4.148, "b": 13.764, "c": 24.375}, "sites": [["La", "4c", 0, 0.4692, 0.25], ["La", "8f", 0, 0.0916, 0.6126], ["La", "8f", 0, 0.1885, 0.1805], ["La", "8f", 0, 0.3624, 0.5365], ["As", "4c", 0, 0.81, 0.25], ["S", "4a", 0, 0, 0], ["S", "8f", 0, 0.2733, 0.0726], ["S", "8f", 0, 0.4502, 0.6429]]}}, "values": {"formation_energy_eV_per_atom": -2.139, "energy_above_hull_meV_per_atom": 49, "cohesive_energy_eV_per_atom": 5.84, "band_gap_eV": 0.0, "states_at_fermi_level_per_eV_per_atom": 0.5, "unenhanced_sommerfeld_coefficient_mJ_per_K2_per_mol_of_atoms": 1.19, "density_g_per_cm3": 5.82, "volume_Å3_per_atom": 26.5, "magnetic_order": "none", "dimensions_of_bonding": 3, "is_polar": false, "nearest_neighbours_Å": {"La–S": 2.82, "La–As": 3.0}, "neighbours": {"La1": "2 S at 2.82 Å, 2 As at 3.00 Å and 8 La (4 at 3.99 and 4 at 4.00 Å)", "La2": "5 S (2 at 2.94, 2 at 2.95 and 1 at 3.03 Å), 1 As at 3.54 Å and 4 La (2 at 3.99 and 2 at 4.01 Å) [LaS₅As octahedron, angles 86 to 95°]", "La3": "3 S (1 at 2.88 and 2 at 2.98 Å), 2 As at 3.14 Å and 5 La (1 at 3.27, 2 at 4.00 and 2 at 4.01 Å)", "La4": "6 S (1 at 2.84, 3 at 2.92 and 2 at 2.94 Å) [LaS₆ octahedron]", "As": "8 La (2 at 3.00, 4 at 3.14 and 2 at 3.54 Å)", "S1": "6 La (4 at 2.94 and 2 at 3.03 Å)", "S2 and S3": "6 La at 2.82 to 2.98 Å"}, "lowest_mixture_of_other_formulas": [{"formula": "LaS", "space_group": "Fm-3m", "share_of_atoms": 0.462, "formation_energy_eV_per_atom": -2.466, "structure_is_from": "the Materials Project"}, {"formula": "La3AsS2", "space_group": "Immm", "share_of_atoms": 0.462, "formation_energy_eV_per_atom": -2.275, "structure_is_from": "Alexandria"}, {"formula": "La", "share_of_atoms": 0.077}], "energy_above_that_mixture_meV_per_atom": 49}, "notes_on_the_results": {"notes": ["Through its 0 to 2 As and 2 to 6 S, each La shares edges with 6 to 12 La, and corners with 6 to 12 La (La–S/As–La 87 to 180°).", "No lower state came from starting with parallel or opposed spins."], "on_the_method": {"known_error": "On compounds with a large volume per atom in our tests, it missed measured formation enthalpies by 0.06 eV per atom and volumes by 1.7% on average. Its competing phases and elements may have used any of our builds. Put on one zero, their energies agreed within 0.13 meV per atom in nine of ten, but about one magnetic run in fifty ended in another state."}}, "run_times": {"relaxation_and_ground_state": ["The learned potential PET-MAD, first guess at the structure, which DFT may not use (26 atoms): 14 s on 4 vCPUs (AMD EPYC).", "r²SCAN+rVV10 single point, 12 runs: from 11 s (26 atoms, 48 k-points, light settings) to 3.3 min (26 atoms, 48 k-points, spin-polarised, light settings) on 16 vCPUs, summing to 14 min.", "r²SCAN+rVV10 relaxation (26 atoms, 54 k-points, 6 steps): 28 s on 16 vCPUs (AMD EPYC).", "r²SCAN+rVV10 single point with band energies (26 atoms, 80 k-points, bands at 122 k-points): 70 s on 16 vCPUs (AMD EPYC).", "Together these used 4.3 vCPU-hours."]}}